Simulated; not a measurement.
{"formula": "AgMgGaSe3", "space_group": "Cm", "property": "dielectric response", "method": {"name": "r²SCAN perturbation theory for the field, and r²SCAN+rVV10 finite displacements for the vibrations, at 0 K", "program": "dft"}, "notes": ["In our tests on crystals that have gaps under 1.5 eV and no Pb or Bi, the electronic permittivity was up to 40% off.", "The indices and the reflectance, at normal incidence, hold well below the gap and above the vibrations, and the polarisability is by Clausius and Mossotti's relation. A single permittivity is a mean over directions, and the single index and the reflectance follow from the mean electronic permittivity. The principal indices are listed lowest first, and the birefringence is their spread.", "Tensors have x along a and y in the plane of a and b, and a Born tensor is that of the atom at its site's listed position, with a row for each direction of the field. An element's sites are numbered in the structure's order.", "The listed frequencies are harmonic, at Γ and transverse, with each degenerate set given once. Stability away from Γ wasn't calculated.", "The static permittivity is for a cell that keeps its shape, so it leaves out any part from a piezoelectric strain.", "The remaining notes are on the crystal's structure and ground state.", "r²SCAN+rVV10 puts Cu's and Ag's filled d levels too high, so such a compound's gap is typically 0.6 to 1.1 eV too narrow, and can close."], "caution": "Some of these results are doubtful; see the notes after them.", "structure": {"cell": {"a": 13.7, "b": 4.051, "c": 6.013, "beta": 115.65}, "sites": [["Ag", "2a", 0, 0, 0], ["Mg", "2a", 0.3271, 0, 0.3167], ["Ga", "2a", 0.6588, 0, 0.6695], ["Se", "2a", 0.1665, 0, 0.4377], ["Se", "2a", 0.4977, 0, 0.7179], ["Se", "2a", 0.8182, 0, 0.0538]], "relaxed_in": "r²SCAN+rVV10", "starting_structure": "a calculated one, made by putting other elements into a structure from the Materials Project or the Crystallography Open Database and relaxing it with the learned potential PET-OMat"}, "values": {"static_permittivity": 8.93, "electronic_permittivity": 6.31, "ionic_permittivity": 2.62, "refractive_index": 2.51, "principal_refractive_indices": [2.481, 2.51, 2.542], "birefringence": 0.061, "reflectance_below_the_gap": 0.185, "electronic_polarisability_Å3_per_formula_unit": 22.9, "static_permittivity_tensor": [[8.47, 0, -0.08], [0, 9.95, 0], [-0.08, 0, 8.37]], "electronic_permittivity_tensor": [[6.24, 0, -0.07], [0, 6.46, 0], [-0.07, 0, 6.22]], "born_charges_e": [{"site": "Ag", "mean": 1.1, "tensor": [[1.08, 0, -0.06], [0, 1.13, 0], [-0.05, 0, 1.09]]}, {"site": "Mg", "mean": 1.98, "tensor": [[2.01, 0, 0.21], [0, 1.74, 0], [-0.27, 0, 2.2]]}, {"site": "Ga", "mean": 2.62, "tensor": [[2.53, 0, 0.35], [0, 3.06, 0], [-0.05, 0, 2.27]]}, {"site": "Se1", "mean": -2.01, "tensor": [[-1.78, 0, 0.21], [0, -2.8, 0], [0.51, 0, -1.46]]}, {"site": "Se2", "mean": -1.8, "tensor": [[-2.25, 0, -0.33], [0, -1.42, 0], [-0.09, 0, -1.73]]}, {"site": "Se3", "mean": -1.89, "tensor": [[-1.6, 0, -0.37], [0, -1.72, 0], [-0.05, 0, -2.36]]}], "infrared_active_frequencies_cm-1": [32, 65, 73, 81, 143, 144, 150, 153, 190, 195, 245, 268, 271, 289, 308], "permittivity_that_each_adds": [0.0, 0.04, 0.03, 0.02, 0.3, 0.04, 0.11, 0.12, 0.61, 0.01, 0.27, 0.15, 0.41, 0.23, 0.29], "other_optical_frequencies_cm-1": [], "highest_polar_longitudinal_frequency_cm-1": 333}, "ground_state": {"method": "r²SCAN+rVV10", "program": "dft", "energy_above_hull_meV_per_atom": 37, "magnetic_order": "none"}, "notes_on_the_results": {"notes": ["The least direct gap is only 0.80 eV in r²SCAN, whose gaps are usually too narrow, so the electronic permittivity and the figures that follow from it may be too large. In our tests r²SCAN's ε∞ was 7% above measurement in GaAs, but 29% in Cu₂O, whose band edge has d states.", "Of the 2.62 that the ions add to the mean permittivity, 0.61 comes from the vibration at 190 cm⁻¹ (kinetic energy 55% Se and 45% Ga), 0.41 from that at 271 cm⁻¹ (52% Ga and 39% Se) and 0.30 from that at 143 cm⁻¹ (68% Se and 30% Ag). The polar vibrations' mean frequency, weighted by what each adds and taken over inverse squares, is 203 cm⁻¹. That leaves out those under 143 cm⁻¹, which together add only 0.09.", "The lowest optical vibration's kinetic energy is 44% Ag and 42% Se, and the highest one's 82% Mg and 18% Se."], "on_the_method": {"known_error": "In our tests against measurements, in r²SCAN, electronic permittivities over 5, in transition metals' compounds, were typically 16% too high (12 crystals), and static ones under 20 in those compounds were 13% off (10, mostly measured at room temperature)."}}, "run_times": {"this_property": ["r²SCAN+rVV10 finite-difference Γ-point phonons with their ground state (6 atoms, 144 k-points): 7 s on one H100 GPU.", "r²SCAN DFPT permittivity and Born charges with their ground state (6 atoms, 144 k-points, further k-points of its own for the field's response): 74 s on 4 vCPUs (AMD EPYC).", "Together these used 4.9 vCPU-minutes and 7 s of an H100."]}}